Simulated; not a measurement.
{"formula": "In15SnBi4", "space_group": "P4/mmm", "property": "Mössbauer parameters", "of": {"nucleus": "119Sn"}, "method": {"name": "r²SCAN+rVV10", "program": "dft", "known_error": "In our tests its isomer shifts missed 27 measured ones by 0.12 mm/s on average, and its splittings were typically a quarter off, and too large for tin(II)."}, "notes": ["The parameters are for atoms at rest. Velocities are for the γ ray of 23.87 keV. The splitting has the sign of eQVzz, for the excited level's tabulated quadrupole moment Q of −132 mb (Stone, IAEA, INDC(NDS)-0833, 2021).", "The isomer shift is against CaSnO₃ or SnO₂, from the density at the nucleus by a straight line that is fitted to the measured shifts of 27 sites. How well it ranks similar crystals hasn't been tested.", "Spin–orbit coupling is left out, which can move the gradients at and beside In, Sn and Bi. In our tests it moved some heavy elements' by next to nothing, and Bi's in Bi₂Se₃ by over half."], "structure": {"cell": {"a": 5.031, "c": 21.545}, "sites": [["In", "1a", 0, 0, 0], ["In", "2e", 0, 0.5, 0.5], ["In", "2g", 0, 0, 0.1983], ["In", "2g", 0, 0, 0.3993], ["In", "4i", 0, 0.5, 0.0959], ["In", "4i", 0, 0.5, 0.2978], ["Sn", "1c", 0.5, 0.5, 0], ["Bi", "2h", 0.5, 0.5, 0.1952], ["Bi", "2h", 0.5, 0.5, 0.3984]], "relaxed_in": "r²SCAN+rVV10", "starting_structure": "a calculated one from the Alexandria database"}, "values": {"sites": {"Sn": {"isomer_shift_mm_per_s": 2.78, "quadrupole_splitting_mm_per_s": 0.25, "Vzz_1e21_V_per_m2": -3.07, "asymmetry": 0, "Vzz_axis": "along c"}}}, "ground_state": {"method": "r²SCAN+rVV10", "program": "dft", "energy_above_hull_meV_per_atom": 54, "magnetic_order": "none"}, "notes_on_the_results": {"notes": ["By Löwdin's projections, Sn's valence shell holds 1.56 s and 2.31 p electrons, of which the p orbital along the axis of Vzz holds 0.80 electrons, and the two across it 0.76 each on average. These counts move charge from anions to cations, so they compare only between sites with like neighbours, and to about 0.03 electron. In our tests an imbalance of under 0.2 electron followed the gradient poorly. In a few test crystals an s electron was worth about +3.6 mm/s of shift, and a p electron −0.4."]}, "run_times": {"this_property": ["r²SCAN+rVV10 single point with electric field gradients, 2 runs (20 atoms): 33 s (196 k-points) and 41 s (324 k-points) on 16 vCPUs (Intel Xeon).", "r²SCAN+rVV10 single point (20 atoms, 392 k-points): 66 s on 16 vCPUs (Intel Xeon).", "Together these used 37 vCPU-minutes."]}}